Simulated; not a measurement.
{"material": "Al0.75Sc0.25N with Be on 4.17% of the cation sites and O on 4.17% of the anion sites, stress-free", "series": ["Wurtzites with 2 Be on cation sites and 2 O on anion sites, in a cell of 48 formula units, stress-free: the host changes", "Al0.75Sc0.25N with 2 X on cation sites and 2 O on anion sites, in a cell of 48 formula units, stress-free: the element X changes", "Al0.75Sc0.25N with n Be on cation sites and n O on anion sites, in a cell of 48 formula units, stress-free: the number n changes"], "method": "Plane-wave PAW DFT in our DFT code, with static nuclei, in a neutral periodic cell of 48 formula units, Al34Sc12Be2N46O2. Structures were searched with the learned potential PET-MAD, which also proposed the steps, and relaxed on r²SCAN+rVV10's forces at the k-point (¼, ¼, ¼). Values in r²SCAN, PBEsol and LDA are each relaxed again in that functional, on its own lattice, and HSE06's are single points on the r²SCAN+rVV10 structures. Energies, gaps and charges are taken on four k-points that include Γ, after a search for lower electronic states, which also tries spin in the main method, and in the others if the gap is narrow. A gap is between the last filled and the first empty level there, a defect's included. The smooth cutoff is centred at 570 eV, or 510 eV in HSE06. The cell's size and c/a are free, and it keeps its hexagonal shape. The cations are in one fixed quasi-random arrangement. Coordinations are Hoppe's effective ones, with their weighted bond lengths. The dopants' and vacancies' sites aren't searched again in the reversed state, so it can differ in energy. Uniform reversal is a climbing elastic band on which the columns of atoms along c are held in step. The atoms are otherwise free. A barrier is its top over the starting state. That top wasn't tested for a second unstable direction, so a lower way may lie beside it. The polarisation is half the charge that a reversal moves along c, by Berry phases. Those phases, and the images' and the reversed state's energies, are at (¼, ¼, ¼). The steepest slope is the field along c at which the band's own path would run downhill throughout. Nothing is relaxed in a field, so it only estimates the intrinsic coercive field. Real films switch by nuclei and moving walls, at lower fields. The free path holds no atoms, and its barrier depends on the cell's size. It was searched with PET-MAD, on which its way between the saddles rests. The other methods have only the saddle that is highest in the main one.", "known_errors": ["The checks against measurements give mean differences, for r²SCAN+rVV10 unless another method is named. Our marks were set beforehand. A value's is in brackets, and changes between compositions or stresses have to be within 50% of their size, with 80% going the right way.", "The polarisation, against the remanent one of AlScN, AlBN, AlYN, AlGdN, GaScN and ZnMgO films: 7% off on 15 values (mark 10%); the changes are 37% off; 6 of 6 go the right way. This met our marks.", "The steepest slope of a uniform reversal's energy against its polarisation, in stress-free cells, against alloy films' coercive fields: 4.0 times as large on 9 values (mark 50%). This missed our marks. In clamped AlScN it's 6 times. Films switch by nuclei and moving walls.", "That slope's relative changes, against those of coercive fields: the changes are 39% off; 12 of 14 go the right way. This met our marks.", "Barriers have no measured values. Other dopants weren't checked, nor the effects of vacancies.", "VASP's r²SCAN+rVV10 differs by 1% on 6 barriers (of 228 meV per formula unit on average).", "In undoped crystals, on 24 barriers (of 409 meV per formula unit on average), the differences from the RPA are 3% for r²SCAN+rVV10, 4% for r²SCAN, 8% for PBEsol, 4% for LDA and 2% for HSE06.", "The free path is searched twice, the second time harder, and the lower sound one is kept. ", "Our DFT code warns that the Berry phases' mesh is coarse, but 2×2×4 k-points changed 7 polarisations by 0.2% at most.", "Another quasi-random arrangement of the dopants changed 12 uniform barriers by 4% on average, and 19 meV per formula unit at most."], "starting_state": {"r²SCAN+rVV10": {"a_A": 3.221, "c_A": 4.968, "c_over_a": 1.543, "mean_u": 0.3902, "least_and_most_buckling_of_a_column_A": [0.32, 0.71], "volume_per_cation_site_A3": 22.31, "by_element": {"Al": {"coordination": 4.0, "bond_A": 1.895, "bader_charge_e": 2.5}, "Sc": {"coordination": 4.0, "bond_A": 2.073, "bader_charge_e": 1.89}, "Be": {"coordination": 3.0, "bond_A": 1.712, "bader_charge_e": 1.73}, "N": {"coordination": 3.8, "bond_A": 1.917, "bader_charge_e": -2.34}, "O": {"coordination": 2.9, "bond_A": 1.841, "bader_charge_e": -1.71}}}, "gap_eV": {"r²SCAN+rVV10": 3.88, "HSE06": 4.77}}, "uniform_reversal": {"by the layered hexagonal structure": {"motion": "Each buckled layer flattens, and buckles the other way.", "barrier_meV_per_formula_unit": {"r²SCAN+rVV10": 123.4, "r²SCAN": 133.9, "PBEsol": 88.5, "LDA": 81.6, "HSE06": 122.9}, "polarisation_uC_per_cm2": {"r²SCAN+rVV10": 114.9, "r²SCAN": 115.3, "PBEsol": 113.4, "LDA": 114.2}, "steepest_slope_as_a_field_there_and_back_MV_per_cm": {"r²SCAN+rVV10": [16.9, 16.6], "r²SCAN": [18.1, 17.7], "PBEsol": [13.0, 12.7], "LDA": [12.6, 12.2]}, "reversed_state's_energy_meV_per_formula_unit": {"r²SCAN+rVV10": 6.4, "r²SCAN": 6.6, "PBEsol": 5.5, "LDA": 5.4}, "r²SCAN+rVV10": {"anions'_mean_travel_against_the_cations_A": 1.087, "effective_charge_of_an_anion_over_that_travel_e": -2.95, "images": {"charge_switched_uC_per_cm2": [0.0, 7.7, 17.9, 32.1, 51.9, 78.3, 104.3, 136.9, 168.8, 193.0, 210.2, 221.8, 229.8], "energy_meV_per_formula_unit": [0.0, 8.1, 30.2, 63.0, 96.7, 117.4, 121.0, 123.0, 111.1, 77.0, 39.3, 14.5, 6.4], "largest_force_left_eV_per_A": 0.06}}, "top": {"r²SCAN+rVV10": {"a_A": 3.37, "c_A": 4.297, "c_over_a": 1.275, "mean_u": 0.5192, "least_and_most_buckling_of_a_column_A": [-0.11, -0.05], "volume_per_cation_site_A3": 21.13, "by_element": {"Al": {"coordination": 4.4, "bond_A": 1.949, "bader_charge_e": 2.52}, "Sc": {"coordination": 4.8, "bond_A": 2.103, "bader_charge_e": 1.88}, "Be": {"coordination": 2.9, "bond_A": 1.76, "bader_charge_e": 1.75}, "N": {"coordination": 4.3, "bond_A": 1.973, "bader_charge_e": -2.35}, "O": {"coordination": 3.3, "bond_A": 1.937, "bader_charge_e": -1.73}}}, "gap_eV": {"r²SCAN+rVV10": 2.28, "HSE06": 3.14}}}}, "lowest_free_path_found": {"search": "PET-MAD relaxed 10 paths, towards 1 reversed state. The one that was kept, by its r²SCAN+rVV10 top, began as the route by the layered hexagonal structure, taken by single columns. It has 19 high summits in PET-MAD, of which r²SCAN+rVV10 refined 1.", "barrier_meV_per_formula_unit": {"r²SCAN+rVV10": 65.4, "r²SCAN": 63.8, "PBEsol": 61.9, "LDA": 62.8, "HSE06": 63.0}, "r²SCAN+rVV10": {"barrier_eV_per_cell": 3.14, "barrier_over_the_lowest_uniform_one": 0.53, "columns_at_the_top": {"under a fifth of the way": 10, "on their way": 1, "over four fifths of the way": 13}}, "top": {"r²SCAN+rVV10": {"a_A": 3.239, "c_A": 4.951, "c_over_a": 1.528, "mean_u": 0.5123, "least_and_most_buckling_of_a_column_A": [-0.69, 0.62], "volume_per_cation_site_A3": 22.5, "by_element": {"Al": {"coordination": 3.9, "bond_A": 1.892, "bader_charge_e": 2.5}, "Sc": {"coordination": 4.1, "bond_A": 2.084, "bader_charge_e": 1.9}, "Be": {"coordination": 3.0, "bond_A": 1.714, "bader_charge_e": 1.73}, "N": {"coordination": 3.7, "bond_A": 1.915, "bader_charge_e": -2.34}, "O": {"coordination": 3.3, "bond_A": 1.882, "bader_charge_e": -1.72}}}, "gap_eV": {"r²SCAN+rVV10": 3.31, "HSE06": 4.18}}}, "changes": {"from": "AlN with Sc on 25% of the cation sites, stress-free", "the barrier to uniform reversal by the layered hexagonal structure, in meV per formula unit": {"r²SCAN+rVV10": 6.0, "r²SCAN": 7.1, "PBEsol": 3.1, "LDA": 1.8, "HSE06": 7.6, "methods_agree_on_the_sign": "too close to tell"}, "the barrier on the lowest free path found, in meV per formula unit": {"r²SCAN+rVV10": -9.8, "r²SCAN": -9.4, "PBEsol": -9.5, "LDA": -10.6, "HSE06": -9.3, "methods_agree_on_the_sign": "yes"}, "the polarisation that reverses by the layered hexagonal structure, in μC/cm²": {"r²SCAN+rVV10": -2.0, "r²SCAN": -2.0, "PBEsol": -2.2, "LDA": -2.4, "methods_agree_on_the_sign": "yes"}}, "r²SCAN+rVV10_structure_at_the_top_by_the_layered_hexagonal_structure": {"cell_A": [[10.111, 0.0, 0.0], [0.0, 11.675, 0.0], [0.0, 0.0, 8.594]], "fractional_positions": {"Al": "0.9958 0.0019 0.9672; 0.1545 0.2535 0.9714; 0.9965 0.1628 0.2161; 0.1610 0.4163 0.2170; 0.9951 0.0007 0.4677; 0.1543 0.2506 0.4631; 0.9958 0.1624 0.7190; 0.1537 0.4134 0.7161; 0.9934 0.4964 0.9458; 0.1564 0.9165 0.2219; 0.9969 0.5026 0.4873; 0.1537 0.7481 0.4632; 0.9939 0.6675 0.7197; 0.1581 0.9152 0.7132; 0.3266 0.1713 0.2190; 0.5034 0.4134 0.2180; 0.5063 0.2473 0.4643; 0.3304 0.4943 0.9675; 0.5062 0.7437 0.9629; 0.5030 0.9171 0.2199; 0.5065 0.7503 0.4718; 0.5057 0.9135 0.7152; 0.8364 0.2517 0.9688; 0.6725 0.1613 0.2237; 0.6731 0.9954 0.4656; 0.8346 0.2481 0.4667; 0.6716 0.1576 0.7126; 0.6773 0.5015 0.9600; 0.8369 0.7463 0.9686; 0.8420 0.9120 0.2231; 0.6741 0.4987 0.4741; 0.8418 0.7480 0.4652; 0.6769 0.6705 0.7137; 0.8373 0.9130 0.7114", "Sc": "0.1532 0.7477 0.9750; 0.3290 0.9970 0.9716; 0.5061 0.2495 0.9767; 0.3321 0.9967 0.4671; 0.3263 0.1721 0.7177; 0.5114 0.4167 0.7203; 0.3322 0.6665 0.2202; 0.3295 0.4905 0.4682; 0.3306 0.6688 0.7187; 0.6754 0.9929 0.9712; 0.8405 0.4166 0.2272; 0.6736 0.6678 0.2218", "Be": "0.9993 0.6755 0.2116; 0.8372 0.4471 0.7039", "N": "0.9979 0.0034 0.2302; 0.1551 0.2505 0.2260; 0.9955 0.1644 0.4825; 0.1477 0.4106 0.4724; 0.9972 0.0003 0.7256; 0.1456 0.2550 0.7300; 0.9943 0.1664 0.9736; 0.1558 0.4183 0.9817; 0.1487 0.7515 0.2303; 0.9976 0.6623 0.4897; 0.1512 0.9120 0.4739; 0.9943 0.4995 0.7200; 0.1526 0.7553 0.7235; 0.9849 0.6529 0.9676; 0.1513 0.9222 0.9823; 0.3321 0.0007 0.2262; 0.5038 0.2446 0.2331; 0.3278 0.1810 0.4690; 0.5147 0.4106 0.4734; 0.3311 0.9895 0.7237; 0.5147 0.2404 0.7234; 0.3184 0.1768 0.9847; 0.5069 0.4270 0.9806; 0.3317 0.4829 0.2208; 0.5023 0.7592 0.2332; 0.3312 0.6732 0.4751; 0.5127 0.9127 0.4787; 0.3195 0.4870 0.7318; 0.5141 0.7517 0.7228; 0.3419 0.6598 0.9747; 0.5017 0.9030 0.9779; 0.6710 0.9965 0.2339; 0.8350 0.2400 0.2324; 0.6719 0.1628 0.4772; 0.8372 0.4134 0.4818; 0.6725 0.9957 0.7201; 0.6833 0.1678 0.9801; 0.8370 0.4121 0.9703; 0.6625 0.4928 0.2315; 0.8537 0.7502 0.2295; 0.6729 0.6656 0.4815; 0.8365 0.9139 0.4743; 0.6884 0.5078 0.7238; 0.8353 0.7536 0.7256; 0.6718 0.6658 0.9710; 0.8483 0.9067 0.9812", "O": "0.0132 0.5125 0.2349; 0.8320 0.2306 0.7259"}}, "run_times": ["one route's r²SCAN+rVV10 relaxations and elastic bands in our DFT code, with starts and steps from PET-MAD (96 atoms): 1,497 s on 8 vCPUs (Intel Xeon).", "a search for paths with PET-MAD, and its r²SCAN+rVV10 saddles in our DFT code, 2 runs (96 atoms): 2,211 to 4,873 s each on 16 vCPUs (AMD EPYC).", "r²SCAN+rVV10 single points in our DFT code, with a search for lower electronic states and Bader charges (96 atoms): 706 s on 8 vCPUs (AMD EPYC).", "the phases, bands and saddle relaxed again in r²SCAN, in our DFT code, with steps from PET-MAD (96 atoms): 830 s on 8 vCPUs (Intel Xeon).", "r²SCAN single points in our DFT code, with a search for lower electronic states (96 atoms): 219 s on 8 vCPUs (AMD EPYC).", "the phases, bands and saddle relaxed again in PBEsol, in our DFT code, with steps from PET-MAD (96 atoms): 441 s on 8 vCPUs (Intel Xeon).", "PBEsol single points in our DFT code, with a search for lower electronic states (96 atoms): 162 s on 8 vCPUs (Intel Xeon).", "the phases, bands and saddle relaxed again in LDA, in our DFT code, with steps from PET-MAD (96 atoms): 608 s on 8 vCPUs (Intel Xeon).", "LDA single points in our DFT code, with a search for lower electronic states (96 atoms): 193 s on 8 vCPUs (Intel Xeon).", "HSE06 single points in our DFT code, with a search for lower electronic states (96 atoms): 36 s on one H100.", "r²SCAN+rVV10 single points in our DFT code, with a search for lower electronic states and Berry phases (96 atoms): 858 s on 8 vCPUs (Intel Xeon).", "r²SCAN single points in our DFT code, with a search for lower electronic states and Berry phases (96 atoms): 279 s on 8 vCPUs (AMD EPYC).", "PBEsol single points in our DFT code, with a search for lower electronic states and Berry phases (96 atoms): 130 s on 8 vCPUs (Intel Xeon).", "LDA single points in our DFT code, with a search for lower electronic states and Berry phases (96 atoms): 91 s on 8 vCPUs (AMD EPYC)."]}